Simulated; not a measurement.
{"material": "amorphous Ge₂₇In₁₈Se₅₅", "family": "selector and phase-change alloys", "design": {"base": "Se", "second": "In", "second_percent": 18, "third": "Ge", "third_percent": 27, "fourth": null, "fourth_percent": 0}, "nominal_atomic_percent": {"Ge": 27.0, "In": 18.0, "Se": 55.0}, "method": "One cell of this glass, which learned potentials quenched from the melt and DFT then relaxed. One cell's values scatter about the glass's. The melts were cooled under a load, which was chosen to bring six trial glasses near their measured densities. So fast a quench leaves more disorder than a real glass has, and the composition may really crystallise or unmix. VASP then calculated the cells in r²SCAN+rVV10 at one k-point, without spin. A cell counts as relaxed if no force is over 0.15 eV/Å. A learned potential proposes how the ions follow a strain or a field, and directions in which it slides are pinned. That can leave one cell's modulus a fifth too high. The moduli are Voigt's averages, an upper bound. Neighbours are counted within 0.4 Å of the sum of their covalent radii but not across four-membered rings, and their means are over the atoms. The mean bond length averages each kind of bond's median. The formation energy is from the elements' crystals and molecules, whose runs had their own cutoff and k-meshes, with no correction. The electrons' responses are plain r²SCAN's. The spectrum is of independent electrons on a finer mesh, with the empty bands raised by HSE06's shift. Tauc's line is fitted where α is 100,000 to 400,000 per cm. The index is at 1550 nm, from that spectrum alone. The index leaves out the defects' absorption, below the Tauc gap or under 0.25 eV in r²SCAN. A nearly gapless cell's index can be a fifth from the others'.", "check_against_measurements": {"summary": "Against measurements on chalcogenide films and glasses, this method's mean error, and its root-mean-square error in a change, were: density 3% low and 4% (32 cases, and 1 with no value); Young's modulus 14% low and 20% (32 cases); index 7% high and 11% (18 cases); dielectric constant κ 4% high and 24% (8 cases, and 2 with no value); Tauc gap 22% low and 29% (27 cases). Over amorphous materials of all sorts, they were 1% high and 2% for 50 bond lengths, and 1% high and 13% for 53 coordination numbers. Between like materials the Tauc gap did no better than predicting no change. There were too few cases to judge dielectric constant κ. No formation energy or thermal conductivity was compared.", "properties": {"density": {"bar": "met", "least_change_taken_as_resolved": "10%"}, "Young's modulus": {"bar": "missed, with an error in a change of 20%, against a bar of 13% and 44% for predicting no change", "least_change_taken_as_resolved": "22%"}, "refractive index": {"bar": "missed, with an error in a change of 11%, against a bar of 3.5% and 22% for predicting no change", "least_change_taken_as_resolved": "13%"}, "mean bond length": {"bar": "missed, with an error in a change of 2.7% among films, against a bar of 2% and 22% for predicting no change", "least_change_taken_as_resolved": "4%"}, "mean coordination number": {"bar": "missed, with an error in a change of 13% (15% among films), against a bar of 10% and 69% for predicting no change", "least_change_taken_as_resolved": "17%"}}, "failed": {"Tauc gap, between like materials": "an error in a change of 29%, against a bar of 9% and 24% for predicting no change"}}, "atoms_in_the_cell": {"Ge": 27, "In": 18, "Se": 55}, "density_g_per_cm3": 5.023, "youngs_modulus_gpa": 26.584, "mean_coordination": 3.2, "mean_bond_length_angstrom": 2.588, "formation_energy_ev_per_atom": -0.319, "static_dielectric_constant": 17.648, "refractive_index": 3.179, "tauc_gap_ev": 1.034, "bulk_modulus_gpa": 23.258, "shear_modulus_gpa": 10.15, "electronic_dielectric_constant": 9.245, "hse06_gap_between_levels_at_gamma_ev": 1.064, "failures": [], "structure_from_the_learned_potential": {"cubic_cell_side_angstrom": 13.972, "positions_angstrom": {"Ge": [[3.406, 10.971, 0.972], [10.925, 2.8, 6.071], [13.484, 9.83, 0.128], [13.592, 11.904, 6.416], [8.127, 5.844, 5.221], [7.383, 5.125, 0.588], [3.172, 0.374, 2.05], [1.551, 11.617, 2.591], [2.878, 0.104, 9.027], [9.22, 0.298, 12.779], [11.062, 0.231, 6.402], [3.016, 5.938, 13.404], [5.374, 13.065, 7.163], [11.576, 6.468, 12.129], [3.141, 5.145, 4.457], [10.198, 11.338, 6.339], [10.091, 12.893, 2.254], [12.536, 9.758, 3.25], [5.568, 2.821, 8.448], [12.104, 1.471, 12.287], [9.381, 7.645, 12.369], [5.941, 6.624, 6.501], [9.893, 8.809, 5.721], [4.125, 2.542, 1.151], [4.676, 4.562, 2.585], [0.367, 13.574, 9.599], [2.808, 12.533, 5.128]], "In": [[8.338, 0.928, 9.046], [0.774, 3.248, 1.831], [2.382, 5.879, 8.049], [10.551, 6.937, 2.261], [5.574, 8.265, 13.587], [10.857, 12.124, 9.757], [0.999, 6.744, 11.724], [8.595, 8.783, 9.132], [5.041, 7.581, 10.118], [10.705, 3.006, 1.997], [12.942, 5.855, 8.936], [7.231, 0.897, 1.666], [13.869, 4.879, 5.529], [3.358, 10.449, 11.202], [5.522, 0.616, 11.781], [6.283, 11.881, 3.541], [9.166, 4.784, 9.264], [1.334, 13.051, 12.805]], "Se": [[6.995, 4.546, 3.174], [8.184, 8.093, 4.171], [12.671, 11.926, 4.171], [7.926, 6.599, 10.748], [12.288, 10.67, 8.002], [10.028, 7.172, 7.625], [6.179, 2.39, 13.743], [11.205, 9.855, 1.306], [2.35, 3.815, 6.28], [4.024, 6.657, 1.579], [12.745, 1.778, 0.935], [3.828, 7.267, 5.411], [7.329, 0.283, 6.724], [0.291, 7.09, 6.963], [7.673, 13.233, 11.074], [13.19, 6.127, 13.784], [13.542, 0.283, 6.469], [8.838, 3.357, 7.108], [2.796, 9.128, 13.504], [3.547, 0.628, 6.732], [10.932, 0.705, 8.921], [8.188, 12.707, 0.503], [13.886, 12.332, 0.849], [12.781, 7.955, 10.627], [7.308, 2.992, 10.294], [0.889, 11.394, 10.829], [11.338, 4.477, 10.725], [1.896, 1.73, 3.596], [3.857, 2.055, 10.24], [9.584, 9.787, 11.426], [2.516, 8.211, 9.815], [1.013, 5.573, 3.201], [6.146, 8.641, 7.871], [0.589, 1.244, 11.604], [8.787, 11.598, 3.898], [9.245, 1.26, 3.249], [8.668, 11.329, 8.332], [5.107, 5.874, 12.219], [5.935, 9.764, 11.412], [5.347, 0.372, 3.421], [4.64, 12.409, 9.385], [9.645, 4.339, 0.1], [8.121, 7.738, 0.455], [1.733, 10.979, 6.673], [11.337, 12.909, 12.311], [1.148, 4.663, 10.084], [4.965, 11.171, 5.735], [2.44, 3.506, 13.674], [5.029, 5.34, 8.48], [12.744, 3.548, 7.496], [5.384, 10.049, 1.888], [3.955, 12.676, 13.039], [11.352, 4.371, 4.2], [0.678, 9.135, 2.332], [12.005, 8.055, 4.761]]}}, "structure_relaxed_by_dft": {"cubic_cell_side_angstrom": 14.04, "positions_angstrom": {"Ge": [[3.247, 10.973, 0.935], [10.965, 2.821, 6.203], [13.521, 9.811, 0.036], [13.563, 11.932, 6.323], [8.015, 5.908, 5.353], [7.358, 5.17, 0.85], [3.294, 0.357, 2.078], [1.394, 11.57, 2.562], [2.935, 0.145, 8.977], [9.301, 0.503, 12.75], [11.058, 0.247, 6.395], [3.135, 5.852, 13.468], [5.426, 13.075, 7.14], [11.538, 6.604, 12.333], [3.074, 5.142, 4.58], [10.213, 11.33, 6.262], [10.15, 12.826, 2.051], [12.439, 9.749, 3.172], [5.475, 2.857, 8.317], [12.356, 1.718, 12.389], [9.431, 8.199, 12.779], [5.852, 6.58, 6.633], [9.933, 8.792, 5.794], [4.265, 2.535, 1.24], [4.625, 4.52, 2.761], [0.457, 13.602, 9.588], [2.866, 12.451, 5.047]], "In": [[8.416, 1.17, 8.986], [0.871, 3.269, 1.882], [2.316, 5.968, 8.139], [10.922, 6.702, 1.896], [5.648, 8.296, 13.771], [10.366, 12.318, 9.737], [1.07, 6.716, 11.828], [9.016, 8.972, 9.287], [5.328, 7.579, 10.25], [10.8, 2.925, 2.082], [12.902, 5.977, 9.055], [7.349, 0.824, 1.627], [13.85, 4.914, 5.628], [3.501, 10.519, 11.305], [5.51, 0.713, 11.657], [6.33, 11.836, 3.511], [9.062, 4.95, 9.39], [1.315, 13.004, 12.806]], "Se": [[6.93, 4.487, 3.427], [8.0, 8.192, 4.492], [12.569, 11.938, 4.08], [8.13, 6.989, 10.896], [12.225, 10.872, 7.949], [10.217, 7.182, 7.714], [6.312, 2.514, 13.996], [11.205, 9.814, 1.13], [2.264, 3.824, 6.374], [3.981, 6.578, 1.632], [12.926, 1.795, 1.025], [3.719, 7.259, 5.549], [7.376, 0.234, 6.706], [0.194, 7.155, 7.035], [8.059, 13.368, 10.904], [13.295, 6.105, 13.917], [13.567, 0.259, 6.327], [8.836, 3.405, 7.206], [2.815, 9.074, 13.531], [3.546, 0.483, 6.626], [11.035, 0.712, 8.895], [8.264, 12.793, 0.295], [13.868, 12.346, 0.77], [12.975, 8.015, 10.843], [7.171, 3.112, 10.311], [1.022, 11.384, 10.736], [11.279, 4.62, 10.781], [1.973, 1.693, 3.628], [3.595, 2.278, 9.873], [10.391, 10.202, 11.207], [2.727, 8.132, 9.983], [0.99, 5.573, 3.284], [6.246, 8.536, 7.954], [0.729, 1.193, 11.629], [8.843, 11.469, 3.665], [9.382, 1.088, 3.251], [8.454, 11.227, 8.034], [5.294, 5.866, 12.378], [6.053, 9.836, 11.6], [5.479, 0.304, 3.426], [4.839, 12.604, 9.422], [9.656, 4.36, 0.275], [8.015, 7.717, 0.842], [1.652, 10.989, 6.588], [11.522, 13.433, 12.457], [1.03, 4.685, 10.116], [5.045, 11.138, 5.76], [2.56, 3.441, 13.777], [4.931, 5.319, 8.578], [12.764, 3.574, 7.622], [5.165, 10.033, 1.982], [3.9, 12.629, 13.232], [11.366, 4.36, 4.3], [0.566, 9.131, 2.313], [11.955, 7.998, 4.632]]}}, "run_times": ["melt and quench on a learned NEP in LAMMPS, and an anneal on PET-MAD-S 1.6, 6 runs (100 atoms): 1,103 to 1,279 s each on 4 vCPUs (AMD EPYC).", "r²SCAN+rVV10 relaxation in VASP, 6 runs (100 atoms): 438 to 1,616 s each on 16 vCPUs (AMD EPYC, Intel Xeon).", "r²SCAN response to a field in VASP, 4 runs (100 atoms): 1,262 to 2,016 s each on 16 vCPUs (AMD EPYC, Intel Xeon).", "r²SCAN+rVV10 force constants in VASP, 4 runs (100 atoms): 427 to 740 s each on 16 vCPUs (AMD EPYC, Intel Xeon).", "r²SCAN+rVV10 elastic constants in VASP, 6 runs (100 atoms): 859 to 1,267 s each on 16 vCPUs (AMD EPYC).", "HSE06 levels in VASP, 4 runs (100 atoms): 117 to 308 s each on 16 vCPUs (AMD EPYC, Intel Xeon).", "r²SCAN optical spectrum in VASP, 4 runs (100 atoms): 350 to 540 s each on 16 vCPUs (AMD EPYC, Intel Xeon)."]}